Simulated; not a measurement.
{"formula": "Hf3Ni4Sb4", "space_group": "I-42m", "property": "electric field gradients and quadrupole couplings", "method": {"name": "r²SCAN", "program": "our DFT code", "known_error": "In our tests on 74 crystals, 83 quadrupole couplings of various elements lay typically 10% from the measured ones, and within 25% four times in five, though small ones can be far off."}, "notes": ["The gradients are for atoms at rest. Vzz is the tensor's principal value of largest size. A coupling is the size of eQVzz/h, for the isotope's tabulated quadrupole moment Q (Stone, IAEA, INDC(NDS)-0833, 2021). A site's number counts its element's sites in the structure's order.", "Spin–orbit coupling is left out, which can move the gradients at and beside Hf and Sb. In our tests it moved some heavy elements' by next to nothing, and Bi's in Bi₂Se₃ by over half.", "The gradient at Ni is less sure than the known error says. In our repeats of gradients over 0.3 × 10²¹ V/m² that passed our other checks, our DFT code's and VASP's sizes differed by over a quarter at 17 of 48 sites of Ni and 12 of 44 of Ir, against 4% of all others."], "caution": "The crystal's structure or ground state is in some doubt; see the notes after the results.", "structure": {"cell": {"a": 6.04, "c": 11.932}, "sites": [["Hf", "2a", 0, 0, 0], ["Hf", "4d", 0, 0.5, 0.25], ["Ni", "8i", 0.2393, 0.2393, 0.1292], ["Sb", "4c", 0, 0.5, 0], ["Sb", "4e", 0, 0, 0.2627]], "relaxed_in": "r²SCAN", "starting_structure": "a calculated one from the Open Quantum Materials Database"}, "values": {"sites": {"Hf1": {"Vzz_1e21_V_per_m2": -1.87, "asymmetry": 0.0, "isotope": "177Hf", "quadrupole_coupling_size_MHz": 152, "highest_NQR_line_MHz": 32.6}, "Hf2": {"Vzz_1e21_V_per_m2": -1.93, "asymmetry": 0.0, "isotope": "177Hf", "quadrupole_coupling_size_MHz": 157, "highest_NQR_line_MHz": 33.6}, "Ni": {"Vzz_1e21_V_per_m2": -2.5, "asymmetry": 0.09, "isotope": "61Ni", "quadrupole_coupling_size_MHz": 9.78, "highest_NQR_line_MHz": 4.89}, "Sb1": {"Vzz_1e21_V_per_m2": 5.15, "asymmetry": 0.32, "Vzz_axis": "at right angles to c", "isotope": "121Sb", "quadrupole_coupling_size_MHz": 67.6, "highest_NQR_line_MHz": 19.9}, "Sb2": {"Vzz_1e21_V_per_m2": -7.95, "asymmetry": 0.13, "Vzz_axis": "at right angles to c", "isotope": "121Sb", "quadrupole_coupling_size_MHz": 104, "highest_NQR_line_MHz": 31.2}}}, "ground_state": {"method": "r²SCAN", "program": "our DFT code", "energy_above_hull_meV_per_atom": 0, "magnetic_order": "none"}, "notes_on_the_results": {"notes": ["By Löwdin's projections, Sb1's p orbital along the axis of Vzz holds 1.26 electrons, and the two across it 1.27 each on average; Sb2's p orbital along the axis of Vzz holds 1.29 electrons, and the two across it 1.22 each on average. These counts move charge from anions to cations, so they compare only between sites with like neighbours, and to about 0.03 electron. In our tests an imbalance of under 0.2 electron followed the gradient poorly.", "The remaining notes are on the crystal's structure and ground state.", "Without spin–orbit coupling, a narrow gap in r²SCAN of a compound of Sb, Te, Hg or Tl can be too wide as well as too narrow."]}, "run_times": {"this_property": ["Our DFT code, r²SCAN single point with electric field gradients (11 atoms, 200 k-points): 29 s on 4 vCPUs (AMD EPYC).", "Our DFT code, r²SCAN single point (11 atoms, 200 k-points): 37 s on 4 vCPUs (AMD EPYC).", "Together these used 4.4 vCPU-minutes."]}}